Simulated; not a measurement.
{"formula": "K3AlO3", "space_group": "C2/m", "property": "infrared spectrum", "method": {"name": "r²SCAN, from the harmonic vibrations at Γ and the Born charges", "program": "dft", "known_error": "In our tests of r²SCAN on 200 measured infrared and Raman lines of 41 crystals, half of the frequencies were within 1.6% and nine in ten within 7%, soft ones worst, but no intensity was compared with a measurement."}, "notes": ["By symmetry, the optical modes are 11Ag + 10Bg, seen in Raman spectra alone; and 7Au + 11Bu, seen in infrared spectra alone.", "Only a few kinds of bond are examined in naming a mode's motion, so it may also stretch others.", "The lines are at their harmonic, transverse frequencies. Stability away from Γ wasn't calculated. Intensities are areas, averaged over directions and for a mole of the formula as it's written. A relative one has the largest as 100, and is null where symmetry forbids the line. Brackets give the direction of the field that is absorbed. Only the main shares of the kinetic energy are given.", "The remaining notes are on the crystal's structure and ground state.", "The gap in r²SCAN is typically 20 to 30% too narrow, by our tests."], "caution": "Some of these results are doubtful; see the notes after them.", "structure": {"cell": {"a": 6.977, "b": 10.969, "c": 6.433, "beta": 102.7}, "sites": [["K", "4g", 0, 0.1952, 0], ["K", "4h", 0, 0.2659, 0.5], ["K", "4i", 0.3718, 0, 0.1472], ["Al", "4i", 0.1623, 0, 0.6455], ["O", "4i", 0.0993, 0, 0.3541], ["O", "8j", 0.2171, 0.3687, 0.2378]], "relaxed_in": "r²SCAN", "starting_structure": "a calculated one from the Materials Project"}, "values": {"infrared_active_lines": 18, "strongest_line_cm-1": 748, "its_intensity_km_per_mol": 551, "total_intensity_km_per_mol": 2638, "highest_polar_longitudinal_frequency_cm-1": 810, "lines": [{"frequency_cm-1": 67, "symmetry": "Bg", "relative_intensity": null, "raman_active": true, "kinetic_energy": "K 93%"}, {"frequency_cm-1": 86, "symmetry": "Bg", "relative_intensity": null, "raman_active": true, "kinetic_energy": "O 51%, K 49%"}, {"frequency_cm-1": 87, "symmetry": "Bu (⊥ b)", "relative_intensity": 0, "raman_active": false, "kinetic_energy": "K 98%"}, {"frequency_cm-1": 101, "symmetry": "Bg", "relative_intensity": null, "raman_active": true, "kinetic_energy": "K 86%"}, {"frequency_cm-1": 105, "symmetry": "Au (∥ b)", "relative_intensity": 22, "raman_active": false, "kinetic_energy": "K 51%, O 36%"}, {"frequency_cm-1": 114, "symmetry": "Bu (⊥ b)", "relative_intensity": 5, "raman_active": false, "kinetic_energy": "K 92%"}, {"frequency_cm-1": 118, "symmetry": "Ag", "relative_intensity": null, "raman_active": true, "kinetic_energy": "K 97%"}, {"frequency_cm-1": 126, "symmetry": "Au (∥ b)", "relative_intensity": 2, "raman_active": false, "kinetic_energy": "K 81%, O 18%"}, {"frequency_cm-1": 127, "symmetry": "Ag", "relative_intensity": null, "raman_active": true, "kinetic_energy": "K 54%, O 32%"}, {"frequency_cm-1": 127, "symmetry": "Bg", "relative_intensity": null, "raman_active": true, "kinetic_energy": "K 81%, O 17%"}, {"frequency_cm-1": 132, "symmetry": "Ag", "relative_intensity": null, "raman_active": true, "kinetic_energy": "K 94%"}, {"frequency_cm-1": 135, "symmetry": "Bu (⊥ b)", "relative_intensity": 11, "raman_active": false, "kinetic_energy": "K 81%"}, {"frequency_cm-1": 159, "symmetry": "Au (∥ b)", "relative_intensity": 3, "raman_active": false, "kinetic_energy": "K 85%"}, {"frequency_cm-1": 163, "symmetry": "Bg", "relative_intensity": null, "raman_active": true, "kinetic_energy": "K 68%, O 24%"}, {"frequency_cm-1": 173, "symmetry": "Bu (⊥ b)", "relative_intensity": 16, "raman_active": false, "kinetic_energy": "K 72%, O 17%"}, {"frequency_cm-1": 180, "symmetry": "Bg", "relative_intensity": null, "raman_active": true, "kinetic_energy": "K 81%, O 19%"}, {"frequency_cm-1": 181, "symmetry": "Ag", "relative_intensity": null, "raman_active": true, "kinetic_energy": "K 55%, O 38%"}, {"frequency_cm-1": 187, "symmetry": "Bu (⊥ b)", "relative_intensity": 24, "raman_active": false, "kinetic_energy": "K 76%, O 19%"}, {"frequency_cm-1": 200, "symmetry": "Bg", "relative_intensity": null, "raman_active": true, "kinetic_energy": "O 54%, K 39%", "motion": "turns Al₂O₆ groups"}, {"frequency_cm-1": 211, "symmetry": "Bu (⊥ b)", "relative_intensity": 39, "raman_active": false, "kinetic_energy": "K 55%, O 32%"}, {"frequency_cm-1": 226, "symmetry": "Au (∥ b)", "relative_intensity": 22, "raman_active": false, "kinetic_energy": "O 82%, K 17%", "motion": "bends Al₂O₆ groups"}, {"frequency_cm-1": 233, "symmetry": "Ag", "relative_intensity": null, "raman_active": true, "kinetic_energy": "K 97%"}, {"frequency_cm-1": 239, "symmetry": "Au (∥ b)", "relative_intensity": 3, "raman_active": false, "kinetic_energy": "O 95%", "motion": "bends Al₂O₆ groups"}, {"frequency_cm-1": 271, "symmetry": "Bg", "relative_intensity": null, "raman_active": true, "kinetic_energy": "O 99%", "motion": "bends Al₂O₆ groups"}, {"frequency_cm-1": 317, "symmetry": "Ag", "relative_intensity": null, "raman_active": true, "kinetic_energy": "O 86%", "motion": "bends Al₂O₆ groups"}, {"frequency_cm-1": 325, "symmetry": "Bg", "relative_intensity": null, "raman_active": true, "kinetic_energy": "O 65%, Al 33%", "motion": "bends Al₂O₆ groups"}, {"frequency_cm-1": 339, "symmetry": "Bu (⊥ b)", "relative_intensity": 9, "raman_active": false, "kinetic_energy": "O 82%, Al 16%", "motion": "bends Al₂O₆ groups"}, {"frequency_cm-1": 354, "symmetry": "Bu (⊥ b)", "relative_intensity": 22, "raman_active": false, "kinetic_energy": "O 86%", "motion": "bends Al₂O₆ groups"}, {"frequency_cm-1": 400, "symmetry": "Ag", "relative_intensity": null, "raman_active": true, "kinetic_energy": "Al 54%, O 44%", "motion": "bends Al₂O₆ groups"}, {"frequency_cm-1": 433, "symmetry": "Au (∥ b)", "relative_intensity": 6, "raman_active": false, "kinetic_energy": "O 78%, Al 21%", "motion": "bends Al₂O₆ groups"}, {"frequency_cm-1": 483, "symmetry": "Ag", "relative_intensity": null, "raman_active": true, "kinetic_energy": "O 61%, Al 38%", "motion": "bends Al₂O₆ groups"}, {"frequency_cm-1": 523, "symmetry": "Ag", "relative_intensity": null, "raman_active": true, "kinetic_energy": "O 80%, Al 20%", "motion": "stretches Al–O antisymmetrically"}, {"frequency_cm-1": 614, "symmetry": "Bu (⊥ b)", "relative_intensity": 37, "raman_active": false, "kinetic_energy": "O 74%, Al 25%", "motion": "stretches Al–O"}, {"frequency_cm-1": 634, "symmetry": "Bu (⊥ b)", "relative_intensity": 63, "raman_active": false, "kinetic_energy": "O 60%, Al 40%", "motion": "stretches Al–O"}, {"frequency_cm-1": 659, "symmetry": "Ag", "relative_intensity": null, "raman_active": true, "kinetic_energy": "O 97%", "motion": "stretches Al–O symmetrically"}, {"frequency_cm-1": 692, "symmetry": "Bu (⊥ b)", "relative_intensity": 93, "raman_active": false, "kinetic_energy": "O 64%, Al 36%", "motion": "stretches Al–O"}, {"frequency_cm-1": 740, "symmetry": "Bg", "relative_intensity": null, "raman_active": true, "kinetic_energy": "O 53%, Al 47%", "motion": "stretches Al–O antisymmetrically"}, {"frequency_cm-1": 748, "symmetry": "Au (∥ b)", "relative_intensity": 100, "raman_active": false, "kinetic_energy": "O 51%, Al 49%", "motion": "stretches Al–O antisymmetrically"}, {"frequency_cm-1": 760, "symmetry": "Ag", "relative_intensity": null, "raman_active": true, "kinetic_energy": "O 53%, Al 47%", "motion": "stretches Al–O symmetrically"}]}, "ground_state": {"method": "r²SCAN", "program": "dft", "energy_above_hull_meV_per_atom": 0, "magnetic_order": "none"}, "notes_on_the_results": {"notes": ["The second strongest line, at 692 cm⁻¹, is 93% as strong as the strongest, so a small error could make them change places.", "The Born charges, as means over directions and each element's atoms, are 1.12 for K, 2.10 for Al and −1.82 for O. A line's dipole needn't follow from the mean Born charges, since their principal values run from 1.59 to 2.59 for Al and from −2.20 to −1.40 for O.", "The remaining notes are on the crystal's structure and ground state.", "Learned potentials relaxed some other structures of this formula and put them higher, and DFT didn't calculate them, so one may still be lower."]}, "run_times": {"this_property": ["r²SCAN DFPT Γ-point phonons, permittivity and Born charges with their ground state (14 atoms, 48 k-points, further k-points of its own for the field's response): 27 s on 16 vCPUs (AMD EPYC)."]}}